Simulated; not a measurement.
{"formula": "V4ReRu", "space_group": "P4/mmm", "property": "plasma frequency and Fermi velocity", "method": {"name": "r²SCAN", "program": "The DFT code and BoltzTraP2 26.3.1", "known_error": "In our tests on 28 metals, its plasma frequencies missed the measured ones by 13% in the median and were mostly too high, most of all in the magnets Fe and FeSn, at 1.7 and 2.6 times the measured."}, "notes": ["BoltzTraP2 interpolated the bands from 576 irreducible k-points. The sums over the Fermi surface are at 300 K, without spin–orbit coupling. The plasma frequency is Drude's, unscreened. All electrons are taken to have one mean free path λ, which isn't calculated. Correlations that make electrons heavier are left out."], "structure": {"cell": {"a": 2.982, "c": 9.026}, "sites": [["V", "2g", 0, 0, 0.3326], ["V", "2h", 0.5, 0.5, 0.1677], ["Re", "1a", 0, 0, 0], ["Ru", "1d", 0.5, 0.5, 0.5]], "relaxed_in": "r²SCAN", "starting_structure": "a calculated one from the Open Quantum Materials Database"}, "values": {"plasma_frequency_eV": 5.26, "rms_fermi_velocity_1e5_m_per_s": 5.05, "resistivity_times_mean_free_path_1e-16_ohm_m2": 10.4, "lowest_plasma_frequency_eV": 4.69, "highest_plasma_frequency_eV": 5.52, "resistivity_times_mean_free_path_along_best_axis_1e-16_ohm_m2": 9.65, "resistivity_times_mean_free_path_along_worst_axis_1e-16_ohm_m2": 12.3}, "ground_state": {"method": "r²SCAN", "program": "dft", "energy_above_hull_meV_per_atom": 0, "magnetic_order": "none"}, "notes_on_the_results": {"notes": ["The plasma frequency is 5.52 eV in the ab plane and 4.69 along c, with a root mean square of 5.26. On their own k-mesh, these sums have 0.56 states per eV and atom at the Fermi level.", "The resistivity times λ is 9.65 × 10⁻¹⁶ Ω m² in the ab plane and 12.3 along c, with a harmonic mean of 10.4."]}, "run_times": {"this_property": ["r²SCAN single point with band energies, 4 runs (6 atoms, 588 k-points): from 11 s (bands at 105 k-points) to 29 s (bands at 320 k-points) on 4 vCPUs (Intel Xeon), summing to 73 s.", "r²SCAN single point with band energies (6 atoms, 588 k-points, bands at 576 k-points): 11 s on 16 vCPUs (Intel Xeon).", "BoltzTraP2, band interpolation and Boltzmann transport, 3 runs (6 atoms, 6 bands): from 6 s (105 irreducible k-points) to 7 s (576 irreducible k-points) on 4 vCPUs (AMD EPYC), summing to 20 s.", "Together these used 9.1 vCPU-minutes."]}}